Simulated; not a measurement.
{"formula": "FeSnF6", "space_group": "P-1", "property": "relaxed structure and formation energy", "method": {"name": "r²SCAN+U (U = 2.5 eV on Fe)", "program": "dft", "known_error": "On oxides and halides with a U in our tests, it missed measured formation enthalpies by 0.03 eV per atom and volumes by 1% on average. Its competing phases and elements may have used any of our builds. Put on one zero, their energies agreed within 0.13 meV per atom in nine of ten, but about one magnetic run in fifty ended in another state."}, "notes": ["A learned potential took the relaxation's first steps, and DFT finished it. No distortion of lower symmetry was looked for, except any that an order of spins or orbitals brings, so the crystal may be unstable against one.", "The values with spin–orbit coupling rest on a further run, with no atom moved and the spins started along c. All the others leave it out.", "The hull is built from a list of measured and predicted phases of these elements, in the same method. Most of those were relaxed by a learned potential and then loosely by DFT, which in a few left the potential's cell as it was.", "The energies of the metals with a U, and of O₂, F₂ and Cl₂, each have a shift that is fitted to measured formation enthalpies.", "In our tests on fluorides of Cr and Co, the method favoured the metal's higher valence by about 0.2 eV per metal atom, which bears on the energy above the hull.", "A label such as F1 counts that element's sites, in the structure's order.", "The formation energy is relative to Fe's fitted energy, grey Sn and F₂'s fitted energy.", "Its gap is called direct or indirect in the zone of the magnetic cell, which is twice as large as the crystal's primitive cell and folds its bands.", "In our tests on five chlorides and bromides, the gap in r²SCAN with a U was up to 1.5 eV too narrow. We have tested no fluoride, whose gap may be several eV too narrow.", "r²SCAN+U can choose the wrong magnetic order, or give one to a crystal that really has none.", "With a U, an order of the d orbitals can distort a crystal far more than it really does."], "caution": "Some of these results are doubtful; see the notes after them.", "values": {"formation_energy_eV_per_atom": -2.676, "energy_above_hull_meV_per_atom": 0, "band_gap_eV": 1.88, "gap_is_direct": true, "least_direct_gap_eV": 1.88, "density_g_per_cm3": 4.36, "volume_Å3_per_atom": 13.74, "magnetic_order": "antiferromagnetic", "kind_of_order_is_decided_in_this_method": true, "net_moment_μB_per_formula_unit": 0.0, "formation_energy_with_spin_orbit_eV_per_atom": -2.673, "band_gap_with_spin_orbit_eV": 1.88, "dimensions_of_bonding": 3, "is_polar": false, "nearest_neighbours_Å": {"Sn–F": 1.97, "Fe–F": 2.04}, "neighbours": {"Fe": "6 F (2 at 2.04, 2 at 2.07 and 2 at 2.09 Å) [FeF₆ octahedron, angles 87 to 93°]", "Sn": "6 F (4 at 1.97 and 2 at 1.98 Å) [SnF₆ octahedron]", "F1": "1 Sn at 1.97 Å and 1 Fe at 2.07 Å (Sn–F–Fe 141°)", "F2": "1 Sn at 1.98 Å and 1 Fe at 2.04 Å (Sn–F–Fe 143°)", "F3": "1 Sn at 1.97 Å and 1 Fe at 2.09 Å (Sn–F–Fe 140°)"}, "shortest_distances_of_other_pairs_Å": {"Fe–Sn": 3.81}, "lowest_mixture_of_other_formulas": [{"formula": "FeF3", "space_group": "R-3c", "share_of_atoms": 0.5, "formation_energy_eV_per_atom": -2.638, "structure_is_from": "the Materials Project"}, {"formula": "SnF3", "space_group": "C2/c", "share_of_atoms": 0.5, "formation_energy_eV_per_atom": -2.62, "structure_is_by_analogy": true}], "energy_above_that_mixture_meV_per_atom": -47}, "measured": ["Measured on FeSnF6 (R-3): volume 14.09 Å³/atom (diffraction)."], "structure": {"cell": {"a": 5.111, "b": 5.171, "c": 5.579, "alpha": 63.43, "beta": 63.11, "gamma": 60.94}, "sites": [["Fe", "1a", 0, 0, 0], ["Sn", "1h", 0.5, 0.5, 0.5], ["F", "2i", 0.1246, 0.3868, 0.7454], ["F", "2i", 0.2512, 0.8671, 0.2605], ["F", "2i", 0.3928, 0.7468, 0.7382]], "relaxed_in": "r²SCAN+U (U = 2.5 eV on Fe)", "before_relaxation": {"source": "a calculated one from the Materials Project", "space_group": "R-3", "cell": {"a": 5.484, "c": 13.97}, "sites": [["Fe", "3a", 0, 0, 0], ["Sn", "3b", 0, 0, 0.5], ["F", "18f", 0.0117, 0.3993, 0.2495]]}}, "notes_on_the_results": {"notes": ["The crystal's relaxation began in space group R-3 with 8 atoms in the primitive cell, and didn't keep that symmetry.", "Through its 6 F, Fe shares corners with 6 Sn. Through its 6 F, Sn shares corners with 6 Fe.", "No other structure of this formula was found to lie lower.", "Occupations of the d shells' natural orbitals, out of 1 for each spin, with U = 2.5 eV on Fe: Fe, majority 1.00 × 3, 0.99 × 2 and minority 0.99, 0.08, 0.06, 0.02 × 2.", "The electrons with a U may settle in several states, and this is the lowest that a search found in this cell. The orbitals with a U have less symmetry than the starting structure, and the atoms were free to follow."]}, "run_times": {"relaxation_and_ground_state": ["r²SCAN+U single point (8 atoms, 98 k-points, spin-polarised): 13 s on 4 vCPUs (AMD EPYC).", "r²SCAN+U search for the lowest filling of the orbitals, 3 runs (spin-polarised, light settings): from 18 s (16 atoms, 12 k-points) to 80 s (8 atoms, 25 k-points) on 4 vCPUs (AMD EPYC), summing to 2.1 min.", "r²SCAN+U single point, 28 runs: from 8 s (8 atoms, 100 k-points, light settings) to 55 s (8 atoms, 98 k-points, spin-polarised) on 4 vCPUs (AMD EPYC), summing to 8.9 min.", "r²SCAN+U single point, 4 runs (16 atoms, spin-polarised): from 11 s (108 k-points, light settings) to 26 s (196 k-points) on 16 vCPUs (AMD EPYC), summing to 63 s.", "r²SCAN+U relaxation (8 atoms, 98 k-points, spin-polarised, 7 steps): 30 s on 4 vCPUs (AMD EPYC).", "r²SCAN+U relaxation, 6 runs (spin-polarised): from 10 s (16 atoms, 48 k-points, 2 steps) to 43 s (8 atoms, 100 k-points, 13 steps) on 16 vCPUs (AMD EPYC), summing to 2.8 min.", "r²SCAN+U single point with band energies, 3 runs (16 atoms, spin-polarised): from 9 s (32 k-points, bands at 11 k-points) to 26 s (196 k-points, bands at 132 k-points) on 16 vCPUs (AMD EPYC), summing to 50 s.", "r²SCAN+U+SOC single point with band energies (16 atoms, 32 k-points, bands at 11 k-points): 76 s on 16 vCPUs (AMD EPYC).", "Together these used 2.4 vCPU-hours."]}}